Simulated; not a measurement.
{"step": "Ru(cod)(CO)3* + O* → Ru(cod)(CO)2* + CO2*", "abbreviations": {"cod": "1,5-cyclooctadiene, C8H12"}, "face": "Ru(0001)", "about": "Part of a network of reactions for the thermal atomic layer deposition of Ru on itself. The slab was cut from the crystal at rev-vdW-DF2's lattice (a = 2.711, c = 4.276 Å), and is 6.4 Å thick, with its lowest 50% of atoms held. In rev-vdW-DF2's tests of this slab with Cl, CO and an adatom, a finer k-mesh than the energies' moved an energy of adsorption by up to 0.01 eV (0.5%), a wider cell (where the site was the same) by 0.01 eV (0.6%), and more held layers by 0.07 eV (3.3%), where the percentages are of those energies' mean size.", "method": "Plane-wave PAW DFT in our DFT code. rev-vdW-DF2 made the structures and vibrations, from starts that learned potentials proposed, and r²SCAN+rVV10, optB88-vdW and RPBE are single points on those structures. optB88-vdW is close kin to rev-vdW-DF2, so their agreement shows little, and RPBE has no dispersion, so it binds large fragments too weakly. A star marks what is adsorbed. Each fragment is alone in its cell on a clean face, where a film that grows is crowded and rough. Energies are electronic, with no zero-point energy unless they say so. The slab is Ru100, with its lowest 50 atoms held, in a cell of 1.59 nm² by 25 Å, with a dipole correction. Its k-mesh is 2×2 shifted for structures and 3×3 shifted for energies, which are extrapolated from a Gaussian smearing of 0.2 eV. Each energy had a search for lower electronic states. rev-vdW-DF2's also tested for a magnet, and the other methods have spin only where it found one. Wavenumbers are with the slab held still, so by the reduced mass the stretch of a bond to one of its atoms is too low, by up to about half where that atom is much the lighter. Reactants and products are each at their lowest found, and apart, from runs that aren't among those timed here. For a metal complex that any cycle doses, a whole silane, H2, O2, O3 and N2O, that is only among the forms in which it lands from the gas. Atoms count as bonded within 1.22 times the sum of their covalent radii plus 0.1 Å, and hollows of different stacking aren't told apart.", "search": "The learned potential PET-MAD began 18 scans and 40 guesses with the bonds half made, and refined the lowest, which it also tried at 24 other places. Another learned potential climbed from 32 copies of the lowest tops. DFT tried 2 of the lowest paths, and a lower one may exist. Moves between sites and conformers are taken to be faster than the step. One calculator jumped between all these structures, which is the likely cause of any warning on its trajectory's energy.", "known_errors": ["Against 15 barriers of small molecules on Ru, Rh, Ir and NiAl, derived from measurements (three are those of functionals that match molecular beams, one of them RPBE), the mean absolute error was 0.41 eV (46% of the mean size) in rev-vdW-DF2, 0.50 (55%) in r²SCAN+rVV10, 0.35 (39%) in optB88-vdW and 0.16 (18%) in RPBE. On average rev-vdW-DF2 put the 7 from the gas 0.56 eV (77%) too low, the 5 splittings on the surface 0.29 eV (31%) too low and the 3 recombinations 0.28 eV (22%) too high. In rev-vdW-DF2, 29 differences between them of over 0.2 eV (0.87 on average) were 58% off, and 86% had the right sign. So rev-vdW-DF2 missed our pass mark (0.2 eV and 25%, with differences under 50% off and 85% right in sign). RPBE met it. Trends between faces are barely tested. No measured case had a halogen, a precursor or a large ligand, or was on Mo or a silicide.", "In all 26 whole reactions that were checked against tabulated enthalpies (of metal halides, carbonyls and RuO₄), all four methods put the way from the gaseous precursor to the film too far uphill, by a mean 1.6 to 1.9 eV a molecule (47% to 57% of the mean size). Their spread doesn't show this error, and how it's shared among the steps is unknown.", "A random 162 steps were searched again on PET-MAD alone, about three times as hard and from another seed. In rev-vdW-DF2 its top was over 0.1 eV lower (about 14% of a typical barrier) in 24, and that much higher in 11. Only 10 of the lower ones were converged saddles that lead to the products, and those were at most 0.5 eV lower.", "As a test of the program alone, VASP made r²SCAN+rVV10 single points on the same structures for 1099 steps of smaller fragments without spin. Its barriers differed from our DFT code's by a mean 0.004 eV (0.6% of their mean size), and by at most 0.03."], "outcome": "On the lowest proposed path DFT couldn't converge this step's saddle, so the barrier is only an estimate, which may be too high or too low. The top is no stationary point: DFT relaxed it with its reacting coordinates held where PET-MAD's path was highest, and with springs on any other bond within the adsorbate that was about to part. ", "reaction_energy_eV": {"rev-vdW-DF2": 0.97, "r²SCAN+rVV10": 1.04, "optB88-vdW": 1.01, "RPBE": 0.7, "range": "0.34 eV, 37% of their mean size (0.07 eV without RPBE)", "signs": "agree"}, "in_rev-vdW-DF2": {"apart": {"Ru(cod)(CO)3*": "Ru to 2 Ru; C to 3 Ru (×2); C to 2 Ru; O to 1 Ru", "O*": "O to 3 Ru", "Ru(cod)(CO)2*": "Ru to 3 Ru; C to 3 Ru (×2); O to 1 Ru (×2)", "CO2*": "O to 1 Ru (×2); C to 3 Ru"}, "at_the_top": {"bonds_to_the_slab_Å": {"Ru1–Ru(s)": [2.71, 2.82, 2.88], "C22–Ru(s)": [1.97], "O23–Ru(s)": [2.38], "C24–Ru(s)": [2.09, 2.32], "O25–Ru(s)": [2.19], "C26–Ru(s)": [2.04, 2.46], "O28–Ru(s)": [2.04, 2.08]}, "own_bonds_Å": {"Ru1–C2": 2.23, "Ru1–C4": 2.24, "C2–C4": 1.41, "C4–C6": 1.52, "C6–C9": 1.54, "Ru1–C12": 2.36, "C9–C12": 1.5, "Ru1–C14": 2.32, "C12–C14": 1.39, "C14–C16": 1.52, "C2–C19": 1.51, "C16–C19": 1.54, "Ru1–C22": 2.06, "C22–O23": 1.22, "Ru1–C24": 1.95, "C24–O25": 1.24, "C26–O27": 1.19}, "bader_charge_e": -1.49, "bader_charges_e": {"Ru1": 0.6, "C2": -0.11, "C4": -0.09, "C6": 0.06, "C9": 0.05, "C12": -0.09, "C14": -0.1, "C16": 0.06, "C19": 0.05, "C22": 0.58, "O23": -1.11, "C24": 0.5, "O25": -1.09, "C26": 0.88, "O27": -1.12, "O28": -0.81}, "work_function_eV": {"clean": 5.29, "with_it": 4.61}, "d_band_centre_of_the_bonded_atoms_when_clean_eV": -1.46, "largest_move_of_a_slab_atom_Å": 0.13, "structure_Å": "Ru1 0.00 0.00 2.40; C2 0.83 0.74 4.33; H3 1.51 1.56 4.09; C4 -0.55 1.03 4.31; H5 -0.84 2.05 4.02; C6 -1.55 0.31 5.20; H7 -2.35 1.01 5.48; H8 -1.04 0.03 6.14; C9 -2.18 -0.93 4.55; H10 -2.47 -1.68 5.32; H11 -3.12 -0.64 4.04; C12 -1.29 -1.61 3.54; H13 -1.82 -2.13 2.73; C14 0.05 -1.91 3.71; H15 0.48 -2.64 3.01; C16 0.78 -1.72 5.03; H17 0.06 -1.87 5.85; H18 1.53 -2.51 5.12; C19 1.47 -0.35 5.16; H20 1.48 -0.03 6.22; H21 2.51 -0.44 4.85; C22 0.62 1.88 1.83; O23 1.06 2.93 2.27; C24 -1.81 0.28 1.74; O25 -2.80 0.91 2.14; C26 2.37 -1.04 1.84; O27 2.73 -1.67 2.78; O28 3.49 0.33 1.57; Ru(s) -1.46 -0.98 0.11; Ru(s) 1.29 -1.04 0.11; Ru(s) -0.12 1.38 0.07; Ru(s) 1.27 3.72 0.04; Ru(s) -2.88 1.40 0.00; Ru(s) 4.01 -0.94 0.01; Ru(s) 2.67 1.35 0.01"}}, "notes": ["Whatever has over nine atoms other than H is in a wider cell than the rest. Each energy is taken against its own cell's clean slab."], "notes_on_the_results": {"doubts": ["Ru(cod)(CO)3* has a ligand that touches its Ru only by another atom than the usual C, which is 2.76 Å away."]}, "run_times": ["a search for a fragment's poses with the learned potential PET-MAD (127 atoms): 1,693 s on 16 vCPUs (Intel Xeon).", "a search for a step's saddles with the learned potential PET-MAD (128 atoms): 3,130 s on 16 vCPUs (AMD EPYC).", "rev-vdW-DF2 search for a saddle and its ends in our DFT code, with the learned potential PET-MAD choosing the steps, 2 runs (128 atoms): 2,308 to 3,764 s each on 16 vCPUs (AMD EPYC).", "rev-vdW-DF2 relaxation of a slab in our DFT code (100 atoms): 82 s on 16 vCPUs (AMD EPYC).", "rev-vdW-DF2 single point on a slab in our DFT code, with a search for lower electronic states, 3 runs (100 to 128 atoms): 47 to 1,002 s each on 16 vCPUs (AMD EPYC).", "r²SCAN+rVV10 single point on a slab in our DFT code, with a search for lower electronic states, 2 runs (100 to 128 atoms): 266 to 1,102 s each on 16 vCPUs (AMD EPYC, Intel Xeon).", "optB88-vdW single point on a slab in our DFT code, with a search for lower electronic states, 2 runs (100 to 128 atoms): 78 to 171 s each on 16 vCPUs (AMD EPYC).", "RPBE single point on a slab in our DFT code, with a search for lower electronic states, 2 runs (100 to 128 atoms): 54 to 96 s each on 16 vCPUs (AMD EPYC).", "searches for saddles and their ends with a learned potential, and not DFT (128 atoms): 25 s on one shared H100.", "rev-vdW-DF2 force constants of an adsorbate by finite differences in our DFT code, 5 runs (128 atoms): 1,228 to 2,498 s each on 16 vCPUs (AMD EPYC, Intel Xeon)."]}